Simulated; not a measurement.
{"formula": "KSbSe2", "space_group": "P-1", "property": "relaxed structure and ground state", "method": {"name": "PBEsol", "program": "VASP 6.6.1", "in_general": "The crystal is relaxed with density functional theory in VASP, a plane-wave PAW code, using PBEsol, a GGA functional, with spin. DFT starts from a learned potential's guess (PET-MAD or PET-OMat) where that lies near the starting structure, and from the starting structure too where the guess goes far. A few collinear magnetic orders are tried wherever a moment survives, and the relaxation keeps the starting symmetry unless such an order lowers it. All this is at 0 K, for perfectly ordered crystals, without zero-point energy, spin–orbit coupling, a Hubbard U or long-range dispersion forces. VASP gives the energies, forces and stresses, and our own optimiser moves the atoms and the cell, with the stress corrected for the finite cutoff."}, "values": {"volume_Å3_per_atom": 30.05, "density_g_per_cm3": 4.4, "formation_energy_eV_per_atom": -0.666, "band_gap_eV": 1.28, "least_direct_gap_eV": 1.32, "magnetic_order": "none"}, "structure": {"cell": {"a": 6.427, "b": 6.366, "c": 12.415, "alpha": 98.47, "beta": 99.76, "gamma": 102.01}, "sites": [["K", "2i", 0.0557, 0.3078, 0.1499], ["K", "2i", 0.4279, 0.7396, 0.5911], ["Sb", "2i", 0.0741, 0.2045, 0.6459], ["Sb", "2i", 0.4928, 0.7675, 0.0869], ["Se", "2i", 0.0583, 0.2152, 0.4056], ["Se", "2i", 0.0967, 0.2242, 0.8768], ["Se", "2i", 0.4776, 0.8189, 0.864], ["Se", "2i", 0.4919, 0.2628, 0.6763]], "relaxed_in": "PBEsol", "starting_structure": "a measured one from the Crystallography Open Database", "before_relaxation": {"space_group": "P-1", "cell": {"a": 6.445, "b": 6.45, "c": 12.481, "alpha": 99.25, "beta": 99.44, "gamma": 103.16}, "sites": [["K", "2i", 0.0637, 0.3241, 0.1536], ["K", "2i", 0.4159, 0.7264, 0.5868], ["Sb", "2i", 0.0792, 0.1955, 0.6512], ["Sb", "2i", 0.4912, 0.7759, 0.086], ["Se", "2i", 0.0631, 0.2142, 0.4057], ["Se", "2i", 0.1036, 0.2157, 0.8792], ["Se", "2i", 0.4758, 0.8173, 0.8646], ["Se", "2i", 0.4909, 0.2526, 0.6762]]}}, "measured": ["Measured at an unlisted temperature: a = 6.445 Å, b = 6.450 Å, c = 12.481 Å, α = 99.25°, β = 99.44° and γ = 103.16° (Zeitschrift für Naturforschung B 32, 1346, 1977; COD 7221206). The relaxed volume is 1.4% smaller. In the measured cell, the relaxed fractional coordinates put every atom within 0.11 Å of its measured place."], "notes_on_the_results": {"notes": ["Relaxed KSbSe₂: space group P-1, 16 atoms in the primitive cell, 30.05 Å³ per atom, 4.40 g/cm³", "Neighbours: K1 and K2 have 7 Se at 3.20 to 3.83 Å. Sb1 and Sb2 have 4 Se at 2.57 to 2.98 Å [SbSe₄, with angles of 87 to 177°]. Se1 has 2 Sb at 2.58 and 2.98 Å and 4 K (3 at 3.20 to 3.31 and 1 at 3.83 Å). Se2 and Se3 have 2 Sb at 2.57 to 2.83 Å (92 to 93° apart) and 3 K at 3.27 to 3.42 Å. Se4 has 2 Sb at 2.59 and 2.96 Å (89° apart) and 4 K (1 at 3.26, 2 at 3.44 and 1 at 3.66 Å). The shortest Sb–Sb distance is 3.78 Å, K–Sb 3.88 Å and K–K 3.89 Å.", "Formation energy: −0.666 eV per atom, from bcc K (space group Im-3m), rhombohedral Sb (space group R-3m) and trigonal Se (space group P3_121).", "Magnetism: no moments survive from a start with parallel spins.", "Band gap (PBEsol): 1.28 eV, indirect, from a point near k = (0.03, 0.5, −0.22) to a point near k = (−0.48, 0.48, 0.14). The least direct gap is 1.32 eV, at the zone-boundary point k = (0.5, −0.5, 0). Here k is in the reciprocal axes of the conventional cell."]}, "run_times": {"this_calculation": ["VASP, PBEsol single point, 2 runs (16 atoms): 48 s (12 k-points, spin-polarised, light settings) and 53 s (40 k-points) on 32 vCPUs.", "The learned potential PET-OMat, finite-difference Hessian to precondition DFT's relaxation (16 atoms): 8 s on 4 vCPUs (AMD EPYC).", "VASP, PBEsol relaxation (16 atoms, 12 k-points, 5 steps): 2.9 min on 32 vCPUs (AMD EPYC).", "VASP, PBEsol single point with band energies (16 atoms, 24 k-points, bands at 207 k-points): 12 min on 32 vCPUs (AMD EPYC).", "Together these used 8.9 vCPU-hours."]}}